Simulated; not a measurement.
{"formula": "Rh4IrCu", "space_group": "C2/m", "property": "Bader charges", "method": {"name": "r²SCAN, with Bader's analysis of the density", "program": "our DFT code", "known_error": "In our tests on over 100 crystals, our DFT code's and VASP's mean charges of an element differed by 0.01 e in the median, and by about 0.3 e at most, in perchlorates, where our DFT code's match a calculation with all the electrons."}, "notes": ["Sites are numbered by element in the order of the structure's list, and are given only where an element's atoms differ by 0.05 e or more.", "A Bader charge is not an oxidation state: in a salt it's usually smaller, and in an alloy it also counts how the atoms share the space.", "Our own script averages the atoms' charges, and gives any maximum of the density on a bond between two like atoms of a non-metal or metalloid to those atoms.", "Electrons between the atoms, as in an electride, count as an atom's unless the density has a maximum there.", "The values leave out spin–orbit coupling.", "The remaining notes are on the crystal's structure and ground state.", "The magnetic orders were compared without spin–orbit coupling, which is strong on Rh, and can change which is lowest."], "caution": "The crystal's structure or ground state is in some doubt; see the notes after the results.", "values": {"mean_charges_e": {"Rh": -0.01, "Ir": -0.22, "Cu": 0.27}, "charges_of_unlike_sites_e": {"Rh1": 0.02, "Rh2": -0.05}, "mean_basin_volumes_Å3": {"Rh": 13.8, "Ir": 15.6, "Cu": 10.3}}, "structure": {"cell": {"a": 8.472, "b": 3.783, "c": 5.342, "beta": 108.36}, "sites": [["Rh", "4i", 0.3322, 0, 0.1654], ["Rh", "4i", 0.3346, 0, 0.6649], ["Ir", "2a", 0, 0, 0], ["Cu", "2c", 0, 0, 0.5]], "relaxed_in": "r²SCAN", "starting_structure": "a calculated one from the Alexandria database"}, "ground_state": {"method": "r²SCAN", "program": "our DFT code", "energy_above_hull_meV_per_atom": 70, "magnetic_order": "ferromagnetic"}, "notes_on_the_results": {"notes": ["The remaining notes are on the crystal's structure and ground state.", "DFT often gives a metal weak moments that the real one lacks, so this one's may not be real."]}, "run_times": {"this_property": ["Our DFT code, r²SCAN single point with Bader charges (6 atoms, 972 k-points, spin-polarised): 36 s on 16 vCPUs (Intel Xeon)."]}}